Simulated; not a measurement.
{"formula": "Sr2GaSbO6", "space_group": "Fm-3m", "property": "band gap", "method": {"name": "HSE06, without phonons or spin–orbit coupling, but for the values that name the coupling", "program": "dft", "known_error": "In our tests on 31 oxides and halides of Zn, Cd, Ga, In, Ge, Sn or Sb, HSE06's gap was nearly always narrower than the measured one, by 0.55 eV on average."}, "notes": ["The change that spin–orbit coupling makes to the gap is from HSE06 made self-consistent with it.", "The remaining notes are on the crystal's structure and ground state.", "A real form can lie above another if it is made at high pressure or temperature. DFT can also misrank two forms, as r²SCAN puts rutile above anatase, and hcp Co above bcc."], "caution": "The crystal's structure or ground state is in some doubt; see the notes after the results.", "structure": {"cell": {"a": 7.875}, "sites": [["Sr", "8c", 0.25, 0.25, 0.25], ["Ga", "4a", 0, 0, 0], ["Sb", "4b", 0.5, 0.5, 0.5], ["O", "24e", 0.2501, 0, 0]], "relaxed_in": "r²SCAN", "starting_structure": "a calculated one from the Materials Project"}, "values": {"band_gap_eV": 2.96, "gap_type": "direct", "valence_top_at": "Γ", "conduction_bottom_at": "Γ", "least_direct_gap_eV": 2.96, "band_gap_with_spin_orbit_eV": 2.96, "least_direct_gap_with_spin_orbit_eV": 2.96}, "measured": ["Measured on Sr2GaSbO6 (B-site ordered tetragonal double perovskite, I4/m): band gap 3.83 eV (powder, 300 K, diffuse reflectance).", "Measured on Sr2GaSbO6 (I4/m): band gap 3.52 eV (powder, 295 K, diffuse reflectance)."], "ground_state": {"method": "r²SCAN", "program": "dft", "energy_above_hull_meV_per_atom": 6, "band_gap_eV": 1.94, "band_gap_with_spin_orbit_eV": 1.94, "magnetic_order": "none"}, "notes_on_the_results": {"notes": ["The remaining notes are on the crystal's structure and ground state.", "The crystal lies 6 meV per atom above another structure of this formula, one from the Materials Project in space group I4/m."]}, "run_times": {"this_property": ["HSE06 single point, 2 runs (10 atoms): 5 s (3×3×3 k-mesh) and 6 s (4×4×4 k-mesh) on 16 vCPUs (AMD EPYC).", "HSE06+SOC single point (10 atoms, 3×3×3 k-mesh): 14 s on 16 vCPUs (AMD EPYC).", "Together these used 6.7 vCPU-minutes."]}}